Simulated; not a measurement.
{"fragment": "CH2NH2", "formula": "CH4N", "face": "Mo(321)", "about": "Part of a network of reactions for the thermal atomic layer deposition of Mo on itself. The slab was cut from the crystal at rev-vdW-DF2's lattice (a = 3.149 Å), and is 8.2 Å thick, with its lowest 45% of atoms held. It has narrow (110) terraces, between close-packed steps. In rev-vdW-DF2's tests of this slab with Cl, CO and an adatom, a finer k-mesh than the energies' moved an energy of adsorption by up to 0.02 eV (0.9%), a wider cell (where the site was the same) by 0.010 eV (0.5%), and more held layers by 0.007 eV (0.4%), where the percentages are of those energies' mean size.", "method": "Plane-wave PAW DFT. rev-vdW-DF2 made the structures and vibrations, from starts that learned potentials proposed, and r²SCAN+rVV10, optB88-vdW and RPBE are single points on those structures. optB88-vdW is close kin to rev-vdW-DF2, so their agreement shows little, and RPBE has no dispersion, so it binds large fragments too weakly. A star marks what is adsorbed. Each fragment is alone in its cell on a clean face, where a film that grows is crowded and rough. Energies are electronic, with no zero-point energy unless they say so. The slab is Mo66, with its lowest 30 atoms held, in a cell of 1.11 nm² by 25 Å, with a dipole correction. Its k-mesh is 2×2 shifted for structures and 3×3 for energies, which are extrapolated from a Gaussian smearing of 0.2 eV. Each energy had a search for lower electronic states. rev-vdW-DF2's also tested for a magnet, and the other methods have spin only where it found one. Free molecules and solids were relaxed in rev-vdW-DF2 too, in cells and meshes of their own, and each method has one cutoff for them and the slab. Atoms count as bonded within 1.22 times the sum of their covalent radii plus 0.1 Å, and hollows of different stacking aren't told apart. Wavenumbers are with the slab held still, so by the reduced mass the stretch of a bond to one of its atoms is too low, by up to about half where that atom is much the lighter.", "search": "The learned potential PET-MAD relaxed 40 starts, which were made by docking it at random sites. It then tried 16 changes to the lowest. Another learned potential relaxed 96 more starts. DFT relaxed 5 of the proposed structures.", "known_errors": ["Against 9 binding energies of H, O and small molecules on Ru, Rh and Ir, derived from measurements, the mean absolute error was 0.33 eV (29% of the mean size) in rev-vdW-DF2, 0.49 (43%) in r²SCAN+rVV10, 0.33 (29%) in optB88-vdW and 0.29 (25%) in RPBE. In rev-vdW-DF2, all of them were too strong. RPBE's error is mostly that of NH₃ and two alkanes, which it binds too weakly or not at all. In rev-vdW-DF2, 7 differences between them of over 0.2 eV (0.61 on average) were 25% off, and 100% had the right sign. So rev-vdW-DF2 missed our pass mark (0.2 eV and 25%, with differences under 50% off and 85% right in sign). Trends between faces are barely tested. No measured case had a halogen, a precursor or a large ligand, or was on Mo or a compound.", "A random 75 early fragments were searched again, about three times as hard and from another seed. In rev-vdW-DF2 that found a state over 0.1 eV lower (3% of a mean formation energy) in 6 of them, by at most 0.8 eV. The larger ones among them had had about 50 to 65 starts on PET-MAD, where later ones have 112."], "formation_energy_eV": {"reaction": "CH4(g) + NH3(g) → CH2NH2* + 1.5 H2(g)", "rev-vdW-DF2": -0.26, "r²SCAN+rVV10": -0.31, "optB88-vdW": -0.26, "RPBE": 0.48, "range": "0.79 eV, 241% of their mean size (0.05 eV without RPBE)", "signs": "differ, but only by RPBE's"}, "in_rev-vdW-DF2": {"bonded": "C to 2 Mo; N to 1 Mo", "bonds_to_the_slab_Å": {"C1–Mo(s)": [2.36, 2.38], "N4–Mo(s)": [2.16]}, "own_bonds_Å": {"C1–H2": 1.1, "C1–H3": 1.1, "C1–N4": 1.49, "N4–H5": 1.02, "N4–H6": 1.02}, "bader_charge_e": -0.33, "bader_charges_e": {"C1": -0.1, "H2": 0.02, "H3": 0.03, "N4": -1.06, "H5": 0.39, "H6": 0.4}, "work_function_eV": {"clean": 4.45, "with_it": 3.71}, "d_band_centre_of_the_bonded_atoms_when_clean_eV": -0.15, "largest_move_of_a_slab_atom_Å": 0.17, "wavenumbers_cm-1": "72 112 138 366 404 492 565 829 950 970 1055 1254 1389 1547 2922 3022 3362 3456", "poses_and_their_eV_above_it_on_the_structures_mesh": [["C to 2 Mo; N to 1 Mo", 0.0], ["C to 2 Mo; N to 1 Mo", 0.14], ["C to 2 Mo; N to 1 Mo", 0.23]], "structure_Å": "C1 0.00 0.00 2.03; H2 -0.45 -0.75 2.69; H3 1.07 0.13 2.27; N4 -0.73 1.29 2.16; H5 -1.41 1.32 2.93; H6 -0.12 2.11 2.19; Mo(s) -1.22 0.73 0.13; Mo(s) 0.64 -1.12 0.05"}, "run_times": ["a search for a fragment's poses with the learned potential PET-MAD (72 atoms): 118 s on 16 vCPUs (AMD EPYC).", "relaxations with a learned potential, and not DFT (72 atoms): 16 s on one shared H100.", "rev-vdW-DF2 relaxation of a slab, 6 runs (66 to 72 atoms): 29 to 770 s each on 16 vCPUs (AMD EPYC, Intel Xeon).", "rev-vdW-DF2 single point on a slab, with a search for lower electronic states, 3 runs (66 to 72 atoms): 16 to 308 s each on 16 vCPUs (AMD EPYC).", "r²SCAN+rVV10 single point on a slab, with a search for lower electronic states, 2 runs (66 to 72 atoms): 117 to 579 s each on 16 vCPUs (AMD EPYC, Intel Xeon).", "optB88-vdW single point on a slab, with a search for lower electronic states, 2 runs (66 to 72 atoms): 36 to 75 s each on 16 vCPUs (AMD EPYC, Intel Xeon).", "RPBE single point on a slab, with a search for lower electronic states, 2 runs (66 to 72 atoms): 34 to 45 s each on 16 vCPUs (AMD EPYC).", "rev-vdW-DF2 force constants of an adsorbate by finite differences in the DFT code (72 atoms): 1,144 s on 16 vCPUs (Intel Xeon)."]}